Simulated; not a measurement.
{"formula": "Ta2CrRu", "space_group": "P4/mmm", "property": "relaxed structure and formation energy", "method": {"name": "r²SCAN", "program": "our DFT code", "known_error": "On alloys and other crystals with few anions or none in our tests, it missed measured formation enthalpies by 0.05 eV per atom and volumes by 1.5% on average. Its competing phases and elements may have used any of our builds. Put on one zero, their energies agreed within 0.13 meV per atom in nine of ten, but about one magnetic run in fifty ended in another state."}, "notes": ["A learned potential took the relaxation's first steps, and DFT finished it. No distortion of lower symmetry was looked for, except any that an order of spins or orbitals brings, so the crystal may be unstable against one.", "The values with spin–orbit coupling rest on a further run, with no atom moved. All the others leave it out. In our tests on six compounds, our DFT code and VASP differed by 0.01 eV per atom on average in the coupling's effect on the formation energy.", "The hull is built from a list of measured and predicted phases of these elements, in the same method. Most of those were relaxed by a learned potential and then loosely by DFT, which in a few left the potential's cell as it was.", "In our tests the cohesive energies of 22 transition metals missed by 0.4 eV per atom on average, and a compound carries its elements' errors in proportion.", "The states at the Fermi level are averaged over about 0.1 eV.", "The formation energy is relative to bcc Ta, antiferromagnetic bcc Cr and hcp Ru.", "r²SCAN puts the magnetic metals Cr, Fe and Co too low in energy beside many of their compounds, so one that has been made can seem unstable, most of all where that element is among its competing phases. In our tests, the formation energies of CoSb, Co₂P, Zr₂Co, HfCo₂, FeGe, FeSi and Cr₃Si lay about 0.1 to 0.2 eV per atom above measured ones, but those of Pt's alloys with Cr or Fe (CrPt₃, FePt, FePt₃ and Fe₃Pt) lay about as far below."], "structure": {"cell": {"a": 4.415, "c": 3.113}, "sites": [["Ta", "2e", 0, 0.5, 0.5], ["Cr", "1a", 0, 0, 0], ["Ru", "1c", 0.5, 0.5, 0]], "relaxed_in": "r²SCAN", "before_relaxation": {"source": "a calculated one from the Open Quantum Materials Database", "space_group": "P4/mmm", "cell": {"a": 4.432, "c": 3.126}, "sites": [["Ta", "2e", 0, 0.5, 0.5], ["Cr", "1a", 0, 0, 0], ["Ru", "1c", 0.5, 0.5, 0]]}}, "values": {"formation_energy_eV_per_atom": -0.258, "energy_above_hull_meV_per_atom": 30, "cohesive_energy_eV_per_atom": 6.68, "band_gap_eV": 0.0, "states_at_fermi_level_per_eV_per_atom": 0.34, "unenhanced_sommerfeld_coefficient_mJ_per_K2_per_mol_of_atoms": 0.79, "density_g_per_cm3": 14.09, "volume_Å3_per_atom": 15.17, "magnetic_order": "none", "formation_energy_with_spin_orbit_eV_per_atom": -0.269, "band_gap_with_spin_orbit_eV": 0.0, "states_at_fermi_level_with_spin_orbit_per_eV_per_atom": 0.33, "dimensions_of_bonding": 3, "is_polar": false, "nearest_neighbours_Å": {"Ta–Cr": 2.7, "Ta–Ru": 2.7}, "neighbours": {"Ta": "4 Cr at 2.70 Å, 4 Ru at 2.70 Å and 6 Ta (2 at 3.11 and 4 at 3.12 Å)", "Cr": "8 Ta at 2.70 Å, 2 Cr at 3.11 Å and 4 Ru at 3.12 Å", "Ru": "8 Ta at 2.70 Å, 2 Ru at 3.11 Å and 4 Cr at 3.12 Å"}, "lowest_mixture_of_other_formulas": [{"formula": "Ta3Ru", "space_group": "P4/mmm", "share_of_atoms": 0.5, "formation_energy_eV_per_atom": -0.313, "structure_is_from": "Alexandria"}, {"formula": "TaRu", "space_group": "P2/m", "share_of_atoms": 0.25, "formation_energy_eV_per_atom": -0.429, "structure_is_from": "our own calculations"}, {"formula": "Cr", "share_of_atoms": 0.25}], "energy_above_that_mixture_meV_per_atom": 6}, "notes_on_the_results": {"notes": ["The crystal lies 30 meV per atom above another structure of this formula, one from OQMD in space group P4/mmm too but with its atoms arranged differently. That structure has a formation energy of −0.288 eV per atom and 15.1 Å³ per atom, and is listed with 4 atoms in its primitive cell. On its own mesh of k-points, that structure's gap is zero in r²SCAN.", "No lower state came from starting with parallel or opposed spins. The first, coarse run had moments, which died in the relaxation."]}, "run_times": {"relaxation_and_ground_state": ["The learned potential PET-OMat, first guess at the structure, which DFT may not use (4 atoms): 12 s on 4 vCPUs (AMD EPYC).", "Our DFT code, r²SCAN single point, 15 runs: from 6 s (4 atoms, 144 k-points, spin-polarised) to 39 s (16 atoms, 128 k-points, spin-polarised, light settings) on 4 vCPUs (Intel Xeon), summing to 4.1 min.", "Our DFT code, r²SCAN single point (16 atoms, 128 k-points, spin-polarised, light settings): 19 s on 16 vCPUs (Intel Xeon).", "Our DFT code, r²SCAN relaxation, 4 runs (4 atoms, spin-polarised): from 14 s (588 k-points, 4 steps) to 28 s (512 k-points, 7 steps) on 4 vCPUs (Intel Xeon), summing to 84 s.", "Our DFT code, r²SCAN relaxation (4 atoms, 3,388 k-points, 4 steps): 6 s on 16 vCPUs (Intel Xeon).", "Our DFT code, r²SCAN single point, 3 runs (8 atoms, spin-polarised, light settings): from 49 s to 78 s (both of those: 256 k-points) on 4 vCPUs (Intel Xeon), summing to 3.4 min.", "Our DFT code, r²SCAN single point with band energies (4 atoms, 700 k-points, bands at 328 k-points): 11 s on 4 vCPUs (Intel Xeon).", "Our DFT code, r²SCAN single point with density of states (4 atoms, 2,662 k-points): 15 s on 4 vCPUs (Intel Xeon).", "Our DFT code, r²SCAN+SOC single point with density of states (4 atoms, 2,662 k-points): 19 s on 16 vCPUs (Intel Xeon).", "Together these used 50 vCPU-minutes."]}}